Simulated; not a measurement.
{"formula": "AgCrTiS4", "space_group": "P2", "property": "orbital make-up of the electronic states", "method": {"name": "r²SCAN, with Löwdin's projections of the states", "program": "our DFT code", "known_error": "In our tests on 61 crystals, our DFT code and VASP agreed within 0.05 eV on a centre and 1 point on a share nine times in ten, but another choice of orbitals often changes a share by 10 to 60% of itself, and typically moves a centre by 0.1 eV, or by 0.3 for an early metal's d and 0.7 for a metal's p."}, "notes": ["Our DFT code projects the states on free atoms' orbitals, made orthogonal by Löwdin's method, and our own script averages over energy, so counts and shares are approximate.", "A shell's centre is the mean energy of the middle 80% of its filled states, over all its element's atoms, and its marks are the means around their 10% and 90% points. Its count includes its share of the bonds, so a formally empty shell has one too.", "The shares of the highest filled and the lowest empty state are means over any states that are degenerate with them. Those within 0.3 eV can differ, since a flatter band nearby can outweigh that state.", "The rest of the states lies in shells that aren't named, such as most elements' outer s, or in no orbital, as between the atoms. Most metals' empty p shells aren't projected on, so their neighbours' counts and shares take in part of that weight.", "The remaining notes are on the crystal's structure and ground state.", "r²SCAN can choose the wrong magnetic order, or give one to a crystal that really has none."], "caution": "The crystal's structure or ground state is in some doubt; see the notes after the results.", "structure": {"cell": {"a": 5.994, "b": 6.936, "c": 6.457, "beta": 93.1}, "sites": [["Ag", "1a", 0, 0, 0], ["Ag", "1a", 0, 0.4867, 0], ["Cr", "1b", 0, 0.4827, 0.5], ["Cr", "1d", 0.5, 0.2267, 0.5], ["Ti", "1b", 0, 0.9888, 0.5], ["Ti", "1d", 0.5, 0.7178, 0.5], ["S", "2e", 0.1786, 0.7289, 0.7163], ["S", "2e", 0.1825, 0.2332, 0.7127], ["S", "2e", 0.321, 0.4753, 0.2893], ["S", "2e", 0.3246, 0.9783, 0.2885]], "relaxed_in": "r²SCAN", "starting_structure": "a calculated one from the Alexandria database"}, "values": {"filled_shells": {"Ag 4d": {"electrons_per_atom": 9.8, "centre_eV": -3.68, "lower_mark_eV": -5.0, "upper_mark_eV": -1.9}, "Cr 3d": {"electrons_per_atom": 4.7, "centre_eV": -2.48, "lower_mark_eV": -5.8, "upper_mark_eV": -0.9}, "Ti 3d": {"electrons_per_atom": 2.6, "centre_eV": -3.41, "lower_mark_eV": null, "upper_mark_eV": -1.4}, "S 3p": {"electrons_per_atom": 4.7, "centre_eV": -3.32, "lower_mark_eV": -5.3, "upper_mark_eV": -1.1}}, "shares_within_0.3_eV_of_the_valence_band_top_percent": {"S 3p": 71, "Ag 4d": 15, "Cr 3d": 6, "Ti 3d": 5, "the rest": 3}, "shares_within_0.3_eV_of_the_conduction_band_bottom_percent": {"Ti 3d": 70, "S 3p": 13, "Cr 3d": 10, "Ag 4d": 1, "the rest": 6}, "shares_of_the_highest_filled_state_percent": {"S 3p": 83, "Ag 4d": 15, "Ti 3d": 1, "the rest": 2}, "shares_of_the_lowest_empty_state_percent": {"Ti 3d": 69, "Cr 3d": 15, "S 3p": 10, "Ag 4d": 1, "the rest": 6}}, "ground_state": {"method": "r²SCAN", "program": "our DFT code", "energy_above_hull_meV_per_atom": 17, "magnetic_order": "antiferromagnetic"}, "notes_on_the_results": {"notes": ["Part of Ti 3d lies far down, among the s bands, which pull its lower mark down to −8.3 eV, so that isn't given as a value.", "Energies are from the valence-band top, and states are counted down to −12 eV, or −17 for Cr 3d, Ti 3d and S 3p. A shell may have gaps between its marks, so its centre is a mean and needn't be a level. Weight in a distant band can pull a mark far out, and the centre too.", "The remaining notes are on the crystal's structure and ground state.", "Another structure of this formula, one from the Materials Project in space group I2_12_12_1, lies 13 meV per atom below the crystal.", "Without a U, the gap in r²SCAN of a compound with moments on an open d shell can be several times too narrow."]}, "run_times": {"this_property": ["Our DFT code, r²SCAN single point with density of states (28 atoms, 45 k-points, 360-point k-mesh for the density of states, spin-polarised): 3.3 min on 16 vCPUs (Intel Xeon)."]}}